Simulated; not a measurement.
{"material": "amorphous SiO₂/largely crystalline HfO₂ with an oxide layer of 75% Be and 25% Ti", "family": "dipole layers between amorphous silica and largely crystalline hafnia", "design": {"dopant": "Ti", "codopant": "Be", "share": 75}, "added_cations_1e14_per_cm2": {"Be": 5.44, "Ti": 1.81}, "method": "Learned potentials made this structure. NEP89 quenched the two films, and PET-MAD relaxed them, and then, with every mass set to 25 u, melted the middle of the stack at 5000 K, held it at 3200 K for 4.5 ps, cooled it to 1400 K in 9 ps and then to 100 K, and relaxed it. r²SCAN at 500 eV (PAW, Γ point, dipole correction) then relaxed it for up to 12 steps, towards 0.12 eV/Å. Atoms tagged 0 stayed where the potentials put them, and those tagged 2 moved as one body. The undoped stacks' and crystalline oxides' values were calculated beforehand in the DFT code, with the same PAW files. A threshold shift is the vacuum step of a blank, which is the same stack with a layer of HfO₂, less this stack's.", "check_against_measurements": "This method missed its check: for six elements, differences between mean shifts were 0.32 V off, where 0.25 was allowed and predicting no change gives 0.44. That supports a large change's direction, and not its size. The other quantities are unchecked. No measured shift was compared for Be. Measured with Ti alone, in other stacks: about +0.25 V for 1 nm of its oxide (Maeng et al., Applied Physics Letters 96, 082905, 2010).", "limits": "There is no silicon channel, gate metal or fixed charge, and the layer was put at the interface by hand. The potentials have no explicit long-range electrostatics. PET-MAD's energies favour large dipoles more than r²SCAN's do, so it probably exaggerates differences between layers. The slab's free faces can set its gap. The melt's height is fixed by an assumed volume for each oxide, which the added thickness mostly repeats.", "note": "This is one small glass. Its step scatters from glass to glass by 0.6 to 1.2 V, depending on the layer, so only the mean of many is a prediction. A state's shares are as the DFT code divides it among the atoms, and another division would give other shares.", "zero_of_the_shifts": "The blank only adds HfO₂ to HfO₂, which should shift nothing, yet its vacuum step lies 0.26 ± 0.05 V from that of the stack with no layer, for an unknown cause. So the zero of these shifts is unsure by about that much, and those from the blank were mostly more negative than the measured ones.", "threshold_shift_of_all_cells_V": {"mean": 0.125, "standard_error": 0.074, "cells": 128, "mean_from_the_stack_with_no_layer": 0.389}, "r2SCAN": {"vacuum_step_hafnia_less_silica_eV": -3.138, "slab_gap_eV": 3.092, "highest_filled_state_shares": {"Si": 0.04, "O": 0.95, "Hf": 0.0, "Be": 0.01, "Ti": 0.0}, "lowest_empty_state_shares": {"Si": 0.0, "O": 0.22, "Hf": 0.08, "Be": 0.01, "Ti": 0.69}, "threshold_shift_V": 1.206, "largest_force_left_eV_per_angstrom": 1.311, "dopants": {"Be": {"effective_coordination_number": 3.03, "oxygen_bond_angstrom": 1.569, "share_of_its_oxygens_on_Si": 0.28, "share_of_its_oxygens_on_Hf": 0.72}, "Ti": {"effective_coordination_number": 3.95, "oxygen_bond_angstrom": 1.837, "share_of_its_oxygens_on_Si": 0.12, "share_of_its_oxygens_on_Hf": 0.75}}, "Si_O_Si_bridges": 43, "oxygens_on_one_Si": 10, "O_O_bonds": 0}, "structure_from_the_learned_potentials": {"cell_angstrom": [10.5, 10.5, 28.0], "elements": "Si O O O O Si Si O O O Si O Si O O Si Si O Si Si O O O O O O O Si O O Si O O O O O O O Si O Si Si O O Si O Si O O O O Si O O O O Si O O O Si O O Si O O Si O O Si Si Si O Hf Hf O O O O O O O O Hf O Hf O O O O O Hf O Hf O Hf O O O O O Hf Hf O O Hf Hf O O O O O Hf Hf O O O O Hf Hf O O O O Hf Hf O O O O Hf Hf O O Hf Hf O Hf Hf O O O Hf O O O Be Be O O O O O O Ti Be O Be Ti Be O Be", "tags": "000001011011011100101010101100101100001101100101011011011110000110100100221222121111112221212121122121112212111222111122122112111222222112212211111111111111111111", "positions_angstrom": [[2.89, 8.423, 5.885], [7.888, 6.806, 6.234], [8.286, 2.009, 7.212], [9.665, 8.575, 5.737], [4.387, 8.602, 5.31], [8.198, 3.265, 11.444], [6.776, 9.222, 8.767], [4.276, 3.8, 9.589], [0.458, 4.752, 13.204], [8.072, 8.752, 7.903], [9.001, 10.367, 12.584], [8.714, 8.793, 12.798], [1.938, 3.24, 6.952], [5.054, 9.842, 11.333], [8.228, 6.286, 13.423], [9.02, 5.71, 10.043], [1.843, 8.073, 8.426], [3.144, 2.26, 6.473], [8.029, 7.428, 12.269], [1.388, 6.0, 6.427], [5.796, 1.902, 10.606], [4.971, 0.527, 5.72], [2.566, 8.741, 12.767], [1.742, 9.541, 5.528], [0.004, 5.229, 10.494], [8.966, 5.626, 8.422], [8.703, 7.114, 10.808], [10.447, 3.224, 13.576], [0.643, 9.047, 7.885], [0.4, 2.81, 6.648], [8.963, 0.872, 9.751], [2.182, 4.626, 6.19], [4.117, 7.363, 11.113], [9.534, 2.906, 12.288], [7.006, 9.18, 5.475], [5.868, 2.868, 6.164], [1.496, 6.551, 7.959], [10.315, 5.756, 6.13], [2.607, 7.836, 11.454], [6.244, 8.126, 9.774], [8.16, 8.385, 6.309], [6.545, 1.862, 13.352], [7.008, 3.179, 12.546], [10.125, 0.452, 6.258], [8.85, 5.644, 6.798], [2.966, 1.896, 10.779], [0.329, 9.528, 6.348], [1.982, 8.303, 10.01], [4.987, 1.571, 8.224], [8.391, 2.315, 10.165], [1.732, 6.565, 11.943], [9.874, 1.693, 7.229], [7.576, 0.046, 9.379], [7.579, 0.659, 12.946], [2.157, 7.042, 5.45], [6.435, 7.688, 12.26], [5.419, 8.314, 11.167], [2.157, 4.08, 11.238], [10.215, 0.228, 13.563], [5.635, 9.435, 7.64], [4.702, 1.822, 6.631], [6.578, 3.609, 8.526], [3.113, 8.473, 7.502], [1.021, 5.178, 11.736], [6.662, 2.229, 14.948], [1.97, 3.516, 8.537], [2.787, 3.278, 9.914], [10.328, 1.296, 8.714], [8.047, 4.34, 6.334], [5.466, 2.708, 9.299], [7.188, 3.207, 7.056], [5.518, 9.542, 6.027], [3.584, 2.161, 20.862], [0.084, 0.691, 22.255], [5.212, 7.616, 17.239], [7.08, 2.16, 20.867], [5.329, 4.648, 22.632], [5.335, 7.089, 22.683], [3.903, 2.544, 17.481], [5.336, 9.898, 22.628], [3.695, 9.053, 16.943], [3.583, 4.179, 13.618], [8.832, 8.865, 18.982], [3.512, 10.14, 18.624], [1.834, 0.807, 18.597], [1.928, 2.316, 17.094], [0.081, 4.688, 20.675], [0.078, 7.412, 20.87], [0.089, 9.94, 20.671], [5.035, 4.469, 15.971], [1.837, 9.895, 22.626], [9.306, 7.309, 17.609], [3.581, 4.689, 20.677], [3.596, 4.507, 18.39], [0.082, 2.163, 20.869], [7.256, 4.706, 18.496], [5.272, 8.785, 19.044], [3.582, 7.41, 20.872], [8.83, 4.648, 22.631], [0.541, 6.528, 17.442], [7.086, 7.408, 20.864], [0.439, 10.436, 15.349], [1.988, 7.79, 16.937], [1.92, 3.617, 18.946], [1.836, 1.836, 22.679], [3.585, 0.69, 22.254], [3.087, 2.52, 12.705], [8.828, 7.092, 22.69], [1.397, 8.705, 15.148], [6.035, 6.231, 18.349], [8.978, 3.598, 19.036], [3.588, 9.934, 20.672], [7.082, 5.942, 22.259], [8.83, 3.278, 21.157], [5.384, 3.644, 19.077], [0.123, 9.238, 17.163], [5.364, 0.847, 18.596], [8.46, 0.895, 18.299], [7.081, 0.693, 22.258], [8.832, 8.528, 21.155], [6.832, 2.957, 17.225], [1.83, 4.644, 22.631], [8.836, 9.901, 22.623], [6.714, 9.179, 16.909], [8.524, 1.98, 16.356], [1.832, 8.526, 21.155], [2.089, 0.976, 15.661], [2.047, 8.677, 18.96], [9.614, 2.993, 14.956], [5.33, 1.841, 22.685], [5.331, 3.28, 21.157], [5.335, 8.526, 21.156], [1.826, 7.087, 22.685], [7.083, 9.938, 20.674], [0.077, 5.94, 22.26], [6.942, 10.13, 18.65], [2.914, 6.842, 15.044], [1.833, 3.278, 21.155], [3.579, 5.94, 22.262], [2.314, 4.197, 16.318], [8.83, 1.841, 22.684], [7.083, 4.686, 20.676], [10.342, 0.042, 18.618], [8.853, 6.048, 19.076], [10.455, 1.506, 17.02], [4.959, 1.508, 12.97], [2.354, 8.058, 14.113], [9.829, 4.875, 19.312], [8.6, 7.949, 15.738], [9.527, 0.125, 11.068], [7.994, 4.718, 10.791], [1.329, 2.366, 13.501], [8.17, 5.531, 16.651], [8.613, 0.148, 15.659], [7.632, 6.469, 15.156], [5.324, 2.334, 18.125], [3.472, 6.408, 17.606], [5.148, 0.812, 11.409], [3.477, 5.054, 15.184], [5.974, 3.266, 15.918], [5.986, 7.031, 15.454], [7.883, 9.328, 15.909]]}, "structure_after_r2SCAN": {"cell_angstrom": [10.5, 10.5, 28.0], "elements": "Si O O O O Si Si O O O Si O Si O O Si Si O Si Si O O O O O O O Si O O Si O O O O O O O Si O Si Si O O Si O Si O O O O Si O O O O Si O O O Si O O Si O O Si O O Si Si Si O Hf Hf O O O O O O O O Hf O Hf O O O O O Hf O Hf O Hf O O O O O Hf Hf O O Hf Hf O O O O O Hf Hf O O O O Hf Hf O O O O Hf Hf O O O O Hf Hf O O Hf Hf O Hf Hf O O O Hf O O O Be Be O O O O O O Ti Be O Be Ti Be O Be", "tags": "000001011011011100101010101100101100001101100101011011011110000110100100221222121111112221212121122121112212111222111122122112111222222112212211111111111111111111", "positions_angstrom": [[2.89, 8.423, 5.885], [7.888, 6.806, 6.234], [8.286, 2.009, 7.212], [9.665, 8.575, 5.737], [4.387, 8.602, 5.31], [8.231, 3.378, 11.406], [6.776, 9.222, 8.767], [4.318, 3.796, 9.557], [0.73, 4.927, 13.111], [8.072, 8.752, 7.903], [9.101, 10.457, 12.583], [8.512, 8.952, 12.694], [1.938, 3.24, 6.952], [5.423, 9.774, 11.637], [8.661, 6.451, 13.303], [9.078, 5.818, 10.005], [1.843, 8.073, 8.426], [3.144, 2.26, 6.473], [8.122, 7.484, 12.135], [1.388, 6.0, 6.427], [5.778, 1.86, 10.613], [4.971, 0.527, 5.72], [2.745, 9.184, 12.56], [1.742, 9.541, 5.528], [0.067, 5.423, 10.488], [8.966, 5.626, 8.422], [8.774, 7.276, 10.664], [10.573, 3.503, 13.46], [0.643, 9.047, 7.885], [0.4, 2.81, 6.648], [8.976, 0.916, 9.744], [2.182, 4.626, 6.19], [4.118, 7.439, 11.176], [9.581, 3.13, 12.27], [7.006, 9.18, 5.475], [5.868, 2.868, 6.164], [1.496, 6.551, 7.959], [10.315, 5.756, 6.13], [2.652, 8.078, 11.412], [6.224, 8.147, 9.778], [8.16, 8.385, 6.309], [6.723, 2.037, 13.468], [7.038, 3.29, 12.493], [10.125, 0.452, 6.258], [8.85, 5.644, 6.798], [2.882, 2.203, 11.068], [0.329, 9.528, 6.348], [2.053, 8.44, 9.956], [4.987, 1.571, 8.224], [8.412, 2.371, 10.174], [1.627, 6.975, 12.01], [9.874, 1.693, 7.229], [7.598, 0.05, 9.4], [7.816, 0.871, 13.106], [2.157, 7.042, 5.45], [6.503, 7.34, 12.185], [5.519, 8.237, 11.235], [2.371, 4.588, 11.077], [10.4, 0.07, 13.538], [5.635, 9.435, 7.64], [4.702, 1.822, 6.631], [6.578, 3.609, 8.526], [3.113, 8.473, 7.502], [1.17, 5.492, 11.647], [6.817, 2.517, 14.994], [1.97, 3.516, 8.537], [2.801, 3.465, 9.973], [10.328, 1.296, 8.714], [8.047, 4.34, 6.334], [5.476, 2.686, 9.3], [7.188, 3.207, 7.056], [5.518, 9.542, 6.027], [4.459, 2.71, 20.697], [0.958, 1.24, 22.09], [5.991, 8.095, 17.13], [7.954, 2.71, 20.702], [6.204, 5.198, 22.467], [6.21, 7.639, 22.518], [4.914, 3.137, 17.085], [6.21, 10.447, 22.463], [4.584, 9.582, 16.801], [3.76, 4.252, 13.618], [9.738, 9.416, 18.863], [4.448, 10.675, 18.454], [2.811, 1.359, 18.274], [2.861, 2.869, 16.822], [0.956, 5.238, 20.51], [0.953, 7.961, 20.705], [0.964, 10.489, 20.506], [5.622, 5.128, 15.72], [2.711, 10.444, 22.461], [10.055, 7.917, 17.4], [4.456, 5.239, 20.512], [4.525, 5.126, 18.127], [0.957, 2.713, 20.704], [8.042, 5.284, 18.36], [6.156, 9.301, 18.9], [4.457, 7.959, 20.708], [9.705, 5.198, 22.466], [1.284, 7.167, 17.186], [7.961, 7.957, 20.699], [1.116, 11.133, 15.03], [2.751, 8.422, 16.743], [2.925, 4.106, 18.774], [2.711, 2.386, 22.514], [4.46, 1.24, 22.088], [3.272, 2.468, 13.003], [9.703, 7.642, 22.525], [2.33, 9.546, 15.046], [6.487, 6.531, 18.278], [9.804, 4.167, 18.832], [4.463, 10.484, 20.507], [7.957, 6.491, 22.094], [9.705, 3.828, 20.992], [6.218, 4.083, 18.954], [0.847, 9.843, 16.906], [6.278, 1.344, 18.333], [9.412, 1.449, 18.338], [7.956, 1.242, 22.093], [9.706, 9.078, 20.99], [7.578, 3.615, 17.055], [2.704, 5.194, 22.466], [9.711, 10.45, 22.458], [7.74, 9.444, 16.922], [9.258, 2.543, 16.465], [2.706, 9.075, 20.99], [2.958, 1.762, 15.149], [2.807, 9.315, 18.765], [9.862, 3.55, 14.917], [6.205, 2.391, 22.52], [6.206, 3.83, 20.992], [6.21, 9.076, 20.991], [2.701, 7.636, 22.52], [7.957, 10.487, 20.509], [0.952, 6.49, 22.096], [7.889, 10.634, 18.506], [3.43, 7.341, 14.782], [2.708, 3.828, 20.99], [4.454, 6.489, 22.097], [3.036, 4.812, 16.274], [9.705, 2.39, 22.519], [7.958, 5.235, 20.511], [11.318, 0.561, 18.428], [9.673, 6.637, 18.926], [11.348, 2.071, 16.778], [5.172, 1.525, 13.075], [2.907, 8.615, 13.951], [10.639, 5.459, 19.146], [9.46, 8.486, 15.428], [9.601, 0.242, 11.077], [8.06, 4.843, 10.784], [1.254, 2.361, 13.499], [8.809, 6.242, 16.603], [9.246, 0.757, 15.71], [8.338, 7.05, 15.002], [6.212, 2.862, 17.947], [4.18, 7.046, 17.419], [5.448, 0.756, 11.562], [4.019, 5.545, 14.926], [6.315, 3.695, 15.868], [6.718, 7.665, 15.306], [8.717, 9.821, 15.752]]}, "run_times": ["melt and quench of 2 cells with the learned potential PET-MAD, 64 runs (162 atoms): 3,351 to 7,059 s each on 4 vCPUs (AMD EPYC).", "r²SCAN relaxation, 128 runs (162 atoms): 124 to 1,234 s each on 16 vCPUs (AMD EPYC, Intel Xeon).", "HSE06 single point, 4 runs (162 atoms): 381 to 1,154 s each on 16 vCPUs (AMD EPYC, Intel Xeon)."]}